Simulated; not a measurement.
{"property": "core-level binding energies and their shifts (XPS)", "surface": "bare monoclinic HfO₂(-111)", "species": "What this step leaves on the surface.", "step": "Dissociative adsorption, on bare monoclinic HfO₂(-111): Ta(NMe₂)₅ dissociates at its bond to NMe₂", "equation": "Ta(NMe₂)₅ → Ta(NMe₂)₄* + NMe₂*", "notation": "A star marks what is bound to the surface. NMe₂ is dimethylamido.", "molecules": ["Ta(NMe₂)₅, pentakis(dimethylamido)tantalum (PDMAT)"], "structure_from": "r²SCAN+rVV10 in our DFT code relaxed it, after a search with a learned potential. In that functional the step's energy is -3.57 eV, where a negative one is downhill. That doesn't show that the step occurs, and the product may have lower forms.", "series": ["Core levels after a step on several surfaces: Ta(NMe₂)₅ dissociates at its bond to NMe₂, changing the surface", "Core levels after a step on bare monoclinic HfO₂(-111): TaL₅ dissociates at its bond to L, changing the ligand L"], "slab": "The slab was cut from the bulk crystal, with 3 trilayers, of which the lowest is held. Its back is bare and relaxed. Here its cell has 72 O, 36 Hf, Ta, 10 C, 5 N and 30 H in all, on 1.31 nm², which makes 0.76 of the added species per nm².", "definition": "A binding energy is the energy that takes one electron out of that atom's core shell, with the other electrons relaxed and the nuclei held, as in the main line of an X-ray photoelectron spectrum (XPS). It counts from the clean face's vacuum level, with the substrate's own lines held where they are on the clean face, as spectra are aligned in practice. A measured spectrum counts from the sample's Fermi level, and so lies several eV lower, so it's the distances between the lines here, the substrate's included, that compare with one. A shift is this line less the other, so that a positive one is a higher binding energy. Its initial-state part is the change in the depth of the shell's Kohn–Sham level without a hole, and its final-state part is the rest, which is negative where the hole is better screened. Satellites, multiplets and vibrations are left out.", "method": "Plane-wave PAW DFT in VASP 6.6.1, in r²SCAN, HSE06 and PBEsol, all on that one structure, with a cutoff of 450 eV, real-space projectors, Gaussian smearing of 0.05 eV, the Γ point, and the Coulomb kernel cut off across the vacuum. The PAW files are O, Hf_sv_GW, Ta_pv, C, N_GW and H. Each energy is the difference of two self-consistent total energies, with and without the hole (ΔSCF). The hole is spherical and has no spin, and the rest of the core is frozen. The runs have no spin. The electron leaves the slab. Our own classical correction turns the thin slab, with a hole in every cell, into a thick solid with one hole. It treats the hole as a charge in a layered dielectric (after Komsa and Pasquarello, Phys. Rev. Lett. 110, 095505, 2013), whose permittivity is the slab's own answer to a field in r²SCAN. With a hole the bands' fillings are held, with few or no empty bands, so VASP's warnings of too few bands and of their order are expected. The energy is minimised until a step gains under 3 meV, or for at most 16 steps (twice, if those still gain over 30), in PBEsol from the ground state's orbitals, and then in each other functional from the last one's. That aims at the state which grows out of the ground state, though where the hole pulls an empty level down, electrons can drift into it. Charges are Bader's, from critic2, and count the hole's own. They're only a rough guide to a shift, since a hole makes its atom's basin swell, and the border between two atoms of one element moves easily. So a species' gain of Bader electrons overstates what the hole draws from the slab, most of all where its atom is bonded to the surface. A bond here is a distance within about 0.4 Å of the sum of two covalent radii.", "scale": "The calculation gives only differences, so each functional is made to match one measured line of each element, which no shift depends on: Ta 4f7/2 at 21.6 eV from the Fermi level in tantalum (as given by the X-Ray Data Booklet), with HSE06 made to match r²SCAN on TaCl5 gas instead; N 1s at 405.52 eV in NH3 gas (as given by Jana and Herbert, 2023); C 1s at 290.84 eV in CH4 gas (as given by Wang and Chong, 2025); Hf 4f7/2 at 14.2 eV from the Fermi level in hafnium (as given by the X-Ray Data Booklet), with HSE06 made to match r²SCAN on HfCl4 gas instead; O 1s at 539.9 eV in H2O gas (as given by Ozaki et al., 2016). ", "known_errors": "Our lab check was on OH, water and small molecules on oxides, half of them on TiO₂. r²SCAN missed 14 measured shifts between two lines of one element in one sample by 0.30 eV on average, or 11% of their mean size (HSE06 by 0.31 eV and PBEsol by 0.29 eV), and by 1.1 at most, and had the right sign in 14 of the 14 of 0.2 eV or more. It missed 4 distances between lines of unlike elements by 0.34 eV on average, or 0.16% (HSE06 by 0.26 eV and PBEsol by 0.53 eV), and by 0.5 at most. That met our own marks. It had no case like this one, with such a species on this sort of substrate, so these values' errors may be larger. A transition metal's own line in a compound is less sure: r²SCAN missed 6 measured shifts of Ti, Cr, Fe and Co between gases by 0.45 eV on average, or 18% (HSE06 by 0.30 eV). The scale of Ta and Hf is set in a metallic crystal, and carries over to other materials less well. On such scales r²SCAN's binding energies of gases were off from measurements by -0.1 to +0.1 eV for Sn, -1.2 to -0.3 eV for Ti, -1.1 to -0.3 eV for Cr, +0.3 to +0.4 eV for Fe and +0.2 to +0.9 eV for Co (at most 0.3%), and no other element was tested. A distance between such a line and another element's has that error too, and shifts between like compounds should be surer. On the molecules by which we chose the PAW files, r²SCAN's shifts differed on average from those of all-electron PySCF, whose whole core relaxes, by 0.19 eV for Ta (6%; 3 molecules; 0.07 eV in the final-state part alone), 0.04 eV for N (1%; 8 molecules; 0.02 eV in the final-state part alone), 0.05 eV for C (1%; 10 molecules; 0.03 eV in the final-state part alone), 0.04 eV for Hf (2%; 3 molecules; 0.25 eV in the final-state part alone) and 0.03 eV for O (2%; 8 molecules; 0.05 eV in the final-state part alone). In tests on a few insulators and semiconductors, a line moved by 0.03 eV on average and 0.16 at most with the holes twice as far apart, at the same coverage (21 holes, in PBEsol); by 0.03 eV on average and 0.10 at most with a thicker slab (9 holes, in PBEsol); by 0.01 eV on average and 0.08 at most with a finer k-mesh (15 holes, in PBEsol); by 0.03 eV on average and 0.13 at most with a cutoff of 600 eV and exact projectors (9 holes, in r²SCAN). Between our thin slabs of one compound, the distance of the substrate's own lines from each other varies by up to about 0.4 eV (0.7 in SrTiO₃). No shift of a surface species from a free molecule was checked against measurements, and such a one also has the error of the face's vacuum level. The lines are for this coverage, and include the field of the species in the other cells. In three PBEsol tests outside metals, a quarter of the coverage moved a line by 0.14 to 0.37 eV, or 14 to 27% of the species' change to the vacuum level. A line also depends on its structure: bonds 0.02 Å shorter moved one molecule's Hf 4f by 0.22 eV.", "substrate": {"about": "Its own lines are of a hole on one atom near the clean slab's middle, which is only 4 Å under its outermost atoms, moved by their initial-state shifts to the mean of that element's atoms there.", "binding_energy_eV": {"Hf 4f7/2": {"r²SCAN": 21.57, "HSE06": 21.54, "PBEsol": 21.24}, "O 1s": {"r²SCAN": 535.48, "HSE06": 535.48, "PBEsol": 535.65}}, "standard_deviation_of_those_atoms'_levels_in_r²SCAN_eV": {"Hf": 0.1, "O": 0.33}, "electronic_permittivity_in_the_slab's_middle_in_r²SCAN": 4.5, "change_of_the_vacuum_level_from_the_clean_face's_in_r²SCAN_eV": -1.21}, "lines": [{"line": "Ta 4f7/2", "atom": "Ta1", "which_is": "Ta in C8H24N4Ta, bonded to 4 N, and to 2 O of the surface", "atoms_like_it_with_itself": 1, "bond_lengths_ang": {"N": [1.99, 2.02, 2.16, 2.18], "surface O": [1.98, 2.17]}, "height_over_the_clean_face's_outermost_heavy_atom_ang": 1.5, "doubt": "Its energy was slow to settle, probably as electrons drifted into a level that the hole pulls down. So every functional's value may include some or all of that transfer, and a measured line may be split, or lie higher. ", "binding_energy_eV": {"r²SCAN": 30.78, "HSE06": 30.85, "PBEsol": 30.29}, "shifts": [{"from": "free Ta(NMe2)5's Ta bonded to 5 N", "eV": {"r²SCAN": 1.4, "HSE06": 1.51, "PBEsol": 1.39}, "initial-state_part_in_r²SCAN_eV": 2.31, "final-state_part_in_r²SCAN_eV": -0.91}], "in_r²SCAN": {"bader_charge_without_and_with_the_hole_e": [2.7, 2.43], "species'_gain_of_bader_electrons_with_the_hole": 0.4, "correction_for_the_hole's_images_already_included_eV": 2.68}}, {"line": "N 1s", "atom": "N2", "which_is": "N in C8H24N4Ta, bonded to 2 C and Ta, and to Hf of the surface", "atoms_like_it_with_itself": 2, "bond_lengths_ang": {"C": [1.47, 1.47], "Ta": [2.16], "surface Hf": [2.33]}, "height_over_the_clean_face's_outermost_heavy_atom_ang": 1.4, "binding_energy_eV": {"r²SCAN": 403.48, "HSE06": 403.58, "PBEsol": 403.62}, "shifts": [{"from": "free Ta(NMe2)5's N bonded to 2 C and Ta (the mean of 5 such atoms, at 402.88 eV in r²SCAN, which lie from 402.74 to 403.32)", "eV": {"r²SCAN": 0.59, "HSE06": 0.64, "PBEsol": 0.57}, "initial-state_part_in_r²SCAN_eV": 1.51, "final-state_part_in_r²SCAN_eV": -0.92}], "in_r²SCAN": {"bader_charge_without_and_with_the_hole_e": [-1.31, -1.22], "species'_gain_of_bader_electrons_with_the_hole": 0.21, "range_of_the_like_atoms'_initial-state_shifts_from_this_one_eV": [0.0, 0.18], "correction_for_the_hole's_images_already_included_eV": 2.64}}, {"line": "C 1s", "atom": "C3", "which_is": "C in C8H24N4Ta, bonded to 3 H and N", "atoms_like_it_with_itself": 8, "bond_lengths_ang": {"H": [1.09, 1.1, 1.1], "N": [1.47]}, "height_over_the_clean_face's_outermost_heavy_atom_ang": 2.0, "binding_energy_eV": {"r²SCAN": 290.92, "HSE06": 290.96, "PBEsol": 290.85}, "shifts": [{"from": "free Ta(NMe2)5's C bonded to 3 H and N", "eV": {"r²SCAN": 0.25, "HSE06": 0.27, "PBEsol": 0.2}, "initial-state_part_in_r²SCAN_eV": 1.26, "final-state_part_in_r²SCAN_eV": -1.01}], "in_r²SCAN": {"bader_charge_without_and_with_the_hole_e": [0.33, -0.78], "species'_gain_of_bader_electrons_with_the_hole": 0.15, "range_of_the_like_atoms'_initial-state_shifts_from_this_one_eV": [-0.25, 0.45], "correction_for_the_hole's_images_already_included_eV": 2.69}}, {"line": "N 1s", "atom": "N4", "which_is": "N in C2H6N, bonded to 2 C, and to Hf of the surface", "atoms_like_it_with_itself": 1, "bond_lengths_ang": {"C": [1.45, 1.45], "surface Hf": [2.08]}, "height_over_the_clean_face's_outermost_heavy_atom_ang": 1.3, "binding_energy_eV": {"r²SCAN": 402.17, "HSE06": 402.18, "PBEsol": 402.38}, "shifts": [{"from": "free Ta(NMe2)5's N bonded to 2 C and Ta (the mean of 5 such atoms, at 402.88 eV in r²SCAN, which lie from 402.74 to 403.32)", "eV": {"r²SCAN": -0.72, "HSE06": -0.76, "PBEsol": -0.67}, "initial-state_part_in_r²SCAN_eV": 0.17, "final-state_part_in_r²SCAN_eV": -0.89}], "in_r²SCAN": {"bader_charge_without_and_with_the_hole_e": [-1.29, -1.19], "species'_gain_of_bader_electrons_with_the_hole": 0.28, "correction_for_the_hole's_images_already_included_eV": 2.59}}, {"line": "N 1s", "atom": "N5", "which_is": "N in C8H24N4Ta, bonded to 2 C and Ta", "atoms_like_it_with_itself": 1, "bond_lengths_ang": {"C": [1.45, 1.46], "Ta": [2.02]}, "height_over_the_clean_face's_outermost_heavy_atom_ang": 2.4, "binding_energy_eV": {"r²SCAN": 403.27, "HSE06": 403.31, "PBEsol": 403.45}, "shifts": [{"from": "free Ta(NMe2)5's N bonded to 2 C and Ta (the mean of 5 such atoms, at 402.88 eV in r²SCAN, which lie from 402.74 to 403.32)", "eV": {"r²SCAN": 0.39, "HSE06": 0.37, "PBEsol": 0.4}, "initial-state_part_in_r²SCAN_eV": 1.44, "final-state_part_in_r²SCAN_eV": -1.05}], "in_r²SCAN": {"bader_charge_without_and_with_the_hole_e": [-1.25, -1.19], "species'_gain_of_bader_electrons_with_the_hole": 0.24, "correction_for_the_hole's_images_already_included_eV": 2.71}}, {"line": "N 1s", "atom": "N6", "which_is": "N in C8H24N4Ta, bonded to 2 C and Ta", "atoms_like_it_with_itself": 1, "bond_lengths_ang": {"C": [1.46, 1.46], "Ta": [1.99]}, "height_over_the_clean_face's_outermost_heavy_atom_ang": 3.1, "binding_energy_eV": {"r²SCAN": 403.8, "HSE06": 403.85, "PBEsol": 403.95}, "shifts": [{"from": "free Ta(NMe2)5's N bonded to 2 C and Ta (the mean of 5 such atoms, at 402.88 eV in r²SCAN, which lie from 402.74 to 403.32)", "eV": {"r²SCAN": 0.92, "HSE06": 0.91, "PBEsol": 0.9}, "initial-state_part_in_r²SCAN_eV": 1.93, "final-state_part_in_r²SCAN_eV": -1.01}], "in_r²SCAN": {"bader_charge_without_and_with_the_hole_e": [-1.26, -1.18], "species'_gain_of_bader_electrons_with_the_hole": 0.25, "correction_for_the_hole's_images_already_included_eV": 2.78}}, {"line": "C 1s", "atom": "C7", "which_is": "C in C2H6N, bonded to 3 H and N", "atoms_like_it_with_itself": 2, "bond_lengths_ang": {"H": [1.09, 1.1, 1.1], "N": [1.45]}, "height_over_the_clean_face's_outermost_heavy_atom_ang": 2.1, "binding_energy_eV": {"r²SCAN": 290.08, "HSE06": 290.09, "PBEsol": 290.09}, "shifts": [{"from": "free Ta(NMe2)5's C bonded to 3 H and N", "eV": {"r²SCAN": -0.59, "HSE06": -0.6, "PBEsol": -0.56}, "initial-state_part_in_r²SCAN_eV": 0.36, "final-state_part_in_r²SCAN_eV": -0.95}], "in_r²SCAN": {"bader_charge_without_and_with_the_hole_e": [0.43, -0.72], "species'_gain_of_bader_electrons_with_the_hole": 0.2, "range_of_the_like_atoms'_initial-state_shifts_from_this_one_eV": [0.0, 0.19], "correction_for_the_hole's_images_already_included_eV": 2.68}}, {"line": "Hf 4f7/2", "atom": "Hf8", "which_is": "surface Hf bonded to 6 O, and to N of the species", "atoms_like_it_with_itself": 3, "bond_lengths_ang": {"O": [2.04, 2.06, 2.11, 2.14, 2.23, 2.4], "species N": [2.33]}, "height_over_the_clean_face's_outermost_heavy_atom_ang": -0.9, "binding_energy_eV": {"r²SCAN": 21.54, "HSE06": 21.53, "PBEsol": 21.2}, "shifts": [{"from": "the substrate's own line", "eV": {"r²SCAN": -0.02, "HSE06": 0.0, "PBEsol": -0.03}, "initial-state_part_in_r²SCAN_eV": 0.02, "final-state_part_in_r²SCAN_eV": -0.04}], "in_r²SCAN": {"bader_charge_without_and_with_the_hole_e": [2.61, 2.73], "range_of_the_like_atoms'_initial-state_shifts_from_this_one_eV": [-0.2, 0.08], "correction_for_the_hole's_images_already_included_eV": 2.46}}, {"line": "O 1s", "atom": "O9", "which_is": "surface O bonded to 3 Hf, and to Ta of the species", "atoms_like_it_with_itself": 1, "bond_lengths_ang": {"Hf": [2.25, 2.33, 2.4], "species Ta": [2.17]}, "height_over_the_clean_face's_outermost_heavy_atom_ang": -0.3, "binding_energy_eV": {"r²SCAN": 535.68, "HSE06": 535.7, "PBEsol": 535.81}, "shifts": [{"from": "the substrate's own line", "eV": {"r²SCAN": 0.2, "HSE06": 0.21, "PBEsol": 0.15}, "initial-state_part_in_r²SCAN_eV": 0.36, "final-state_part_in_r²SCAN_eV": -0.16}], "in_r²SCAN": {"bader_charge_without_and_with_the_hole_e": [-1.37, -0.84], "correction_for_the_hole's_images_already_included_eV": 2.5}}, {"line": "O 1s", "atom": "O10", "which_is": "surface O bonded to 2 Hf, and to Ta of the species", "atoms_like_it_with_itself": 1, "bond_lengths_ang": {"Hf": [2.23, 2.25], "species Ta": [1.98]}, "height_over_the_clean_face's_outermost_heavy_atom_ang": 0.2, "binding_energy_eV": {"r²SCAN": 535.48, "HSE06": 535.47, "PBEsol": 535.64}, "shifts": [{"from": "the substrate's own line", "eV": {"r²SCAN": 0.0, "HSE06": -0.01, "PBEsol": -0.02}, "initial-state_part_in_r²SCAN_eV": 0.16, "final-state_part_in_r²SCAN_eV": -0.16}], "in_r²SCAN": {"bader_charge_without_and_with_the_hole_e": [-1.26, -0.79], "correction_for_the_hole's_images_already_included_eV": 2.55}}], "agreement_of_the_functionals": {"shifts_whose_sign_they_agree_on": 8, "shifts_whose_sign_they_disagree_on": 0, "other_shifts_within_0.1_eV_of_zero_in_one_or_more": 2, "their_mean_span": "0.05 eV, or 11% of the shifts' mean size"}, "clean_face's_top_atoms'_binding_energies_in_r²SCAN_eV": ["O bonded to 2 Hf, 0.0 Å deep: 534.35", "Hf bonded to 6 O, 1.4 Å deep: 21.67", "O bonded to 3 Hf, 0.5 Å deep: 535.17", "Hf bonded to 7 O, 1.4 Å deep: 21.33", "O bonded to 4 Hf, 2.2 Å deep: 535.37", "O bonded to 3 Hf, 1.0 Å deep: 535.04", "O bonded to 3 Hf, 2.5 Å deep: 535.28"], "structure": {"about": "In Å, with z along the outward normal. The atoms with lines are numbered, and the rest of the species and the slab's nearest atoms follow.", "cell_ang": [[11.87, 0.0, 0.0], [-4.945, 11.033, 0.0], [0.0, 0.0, 24.0]], "atoms": ["Ta1 0.00 0.00 0.00", "N2 -0.59 2.08 -0.11", "C3 0.28 3.05 0.56", "N4 5.89 1.54 -0.22", "N5 -1.72 -0.45 0.97", "N6 1.17 0.10 1.61", "C7 6.05 2.67 0.66", "Hf8 -0.08 1.99 -2.38", "O9 -1.18 -0.07 -1.82", "O10 1.34 0.66 -1.30", "C 5.83 0.32 0.55", "H 6.14 -0.55 -0.03", "H 6.51 0.36 1.42", "H 4.82 0.11 0.94", "H 5.19 2.80 1.34", "H 6.19 3.59 0.10", "H 6.94 2.55 1.31", "C 0.95 -0.61 2.86", "C 2.42 0.84 1.68", "H 1.80 -1.27 3.07", "H 0.05 -1.21 2.82", "H 0.86 0.09 3.70", "H 2.74 1.19 0.70", "H 3.21 0.19 2.09", "H 2.33 1.70 2.35", "C -1.98 2.42 0.22", "H -2.70 1.77 -0.29", "H -2.21 3.45 -0.08", "H -2.17 2.34 1.29", "H 0.00 4.07 0.27", "H 1.32 2.89 0.30", "H 0.17 2.98 1.65", "C 1.77 -2.41 -0.19", "N 0.34 -2.13 -0.34", "C -0.33 -3.13 0.51", "H 2.40 -1.65 -0.66", "H 2.01 -3.42 -0.58", "H 2.06 -2.45 0.86", "H -0.03 -3.02 1.56", "H -1.41 -3.07 0.44", "H -0.03 -4.14 0.20", "C -2.88 -1.05 0.34", "C -2.09 0.03 2.29", "H -3.59 -0.28 -0.01", "H -2.63 -1.69 -0.50", "H -3.44 -1.68 1.04", "H -3.03 0.59 2.25", "H -2.25 -0.81 2.98", "H -1.33 0.68 2.71", "O 1.31 3.49 -2.33", "O 0.96 1.09 -3.90", "Hf 5.65 1.57 -2.29", "O -1.81 1.87 -3.58", "O -1.15 3.83 -2.10", "Hf 2.65 0.06 -3.03", "Hf -3.12 0.34 -2.90", "Hf -0.57 -2.18 -2.58", "O -6.83 3.73 -2.02", "O 1.39 -1.54 -2.89", "Hf 2.53 -3.34 -3.00", "O 0.63 -3.90 -2.57", "O -1.81 -3.72 -1.94", "O -4.08 4.64 -1.52", "O -4.99 -0.21 -2.41", "O -4.74 -2.76 -1.50", "O -2.59 -1.64 -3.37", "O 4.38 -0.12 -1.94", "Hf -6.26 -1.88 -2.41", "O 4.42 -3.74 -2.07", "O -4.19 2.13 -2.70", "Hf -3.05 3.81 -2.98", "Hf -5.63 5.49 -2.43", "Hf 0.07 5.32 -2.71"]}, "run_times": ["the ground state of a slab in VASP, in PBEsol and then r²SCAN and then HSE06, with its answer to a field (154 atoms): 3,727 s on 16 vCPUs (Intel Xeon).", "a core hole of a slab in VASP, in PBEsol and then r²SCAN and then HSE06, 10 runs (154 atoms): 1,944 to 3,778 s each on 16 vCPUs (AMD EPYC, Intel Xeon)."]}